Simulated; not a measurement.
{"formula": "Fe2Ge3", "space_group": "Pcca", "property": "electric field gradients and quadrupole couplings", "method": {"name": "r²SCAN", "program": "dft", "known_error": "In our tests on 74 crystals, none a known magnet or with a U, 83 quadrupole couplings lay typically 10% from the measured ones, but small ones can be far off, and in four salts with nearly degenerate d orbitals Fe's Mössbauer splittings were mostly 1.6 to 3 times too large."}, "notes": ["The gradients are for atoms at rest. Vzz is the tensor's principal value of largest size. A coupling is the size of eQVzz/h, for the isotope's tabulated quadrupole moment Q (Stone, IAEA, INDC(NDS)-0833, 2021). A site's number counts its element's sites in the structure's order.", "The gradients are those of the magnetic state, whose order, uneven filling of the orbitals or slight distortion can give a site a gradient or an asymmetry that the structure's symmetry forbids. Where it makes a site's atoms differ, the largest is given. An NQR line leaves out the hyperfine field of that order, which would split it.", "The remaining notes are on the crystal's structure and ground state.", "r²SCAN puts the magnetic metals Cr, Fe and Co too low in energy beside many of their compounds, so one that has been made can seem unstable, most of all where that element is among its competing phases.", "In an intermetallic compound, boride, carbide or silicide of a transition metal, the gap in r²SCAN can be too wide as well as too narrow.", "r²SCAN can choose the wrong magnetic order, or give one to a crystal that really has none."], "caution": "Some of these results are doubtful; see the notes after them.", "values": {"sites": {"Fe1": {"Vzz_1e21_V_per_m2": 3.54, "asymmetry": 0.87}, "Fe2": {"Vzz_1e21_V_per_m2": 1.05, "asymmetry": 0.06}, "Ge1": {"Vzz_1e21_V_per_m2": 20.7, "asymmetry": 0.67, "Vzz_axis": "at 81° to its shortest bond (to Fe)", "isotope": "73Ge", "quadrupole_coupling_size_MHz": 98.3, "highest_NQR_line_MHz": 15.8}, "Ge2": {"Vzz_1e21_V_per_m2": -14.7, "asymmetry": 0.78, "Vzz_axis": "towards a neighbouring Fe", "isotope": "73Ge", "quadrupole_coupling_size_MHz": 69.8, "highest_NQR_line_MHz": 11.0}}}, "structure": {"cell": {"a": 5.563, "b": 5.574, "c": 9.03}, "sites": [["Fe", "4d", 0.25, 0, 0.0634], ["Fe", "4e", 0.25, 0.5, 0.1882], ["Ge", "4c", 0, 0.1533, 0.25], ["Ge", "8f", 0.0847, 0.3037, 0.9188]], "relaxed_in": "r²SCAN", "starting_structure": "a guess, made by putting other elements into another crystal's structure, and relaxing or resizing it with learned potentials"}, "ground_state": {"method": "r²SCAN", "program": "dft", "energy_above_hull_meV_per_atom": 144, "magnetic_order": "antiferromagnetic"}, "notes_on_the_results": {"notes": ["By Löwdin's projections, Ge1's p orbital along the axis of Vzz holds 0.72 electrons, and the two across it 1.01 each on average; Ge2's p orbital along the axis of Vzz holds 1.06 electrons, and the two across it 0.86 each on average. These counts move charge from anions to cations, so they compare only between sites with like neighbours, and to about 0.03 electron. In our tests such counts followed large changes of a gradient, but not always those of about 10%.", "Where the asymmetry is near 1, Vzz's sign and axis say little."]}, "run_times": {"this_property": ["r²SCAN single point with electric field gradients (20 atoms, 150 k-points, spin-polarised): 1.7 min on 16 vCPUs (AMD EPYC).", "r²SCAN single point (20 atoms, 150 k-points, spin-polarised): 2.1 min on 16 vCPUs (AMD EPYC).", "Together these used 60 vCPU-minutes."]}}